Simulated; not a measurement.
{"formula": "Na2SbAsTe4", "space_group": "P2/m", "property": "relaxed structure and formation energy", "method": {"name": "r²SCAN+rVV10", "program": "dft"}, "notes": ["A learned potential took the relaxation's first steps, and DFT finished it. No distortion of lower symmetry was looked for, except any that an order of spins or orbitals brings, so the crystal may be unstable against one.", "The values with spin–orbit coupling rest on a further run, with no atom moved. All the others leave it out.", "The hull is built from a list of measured and predicted phases of these elements, in the same method. Most of those were relaxed by a learned potential and then loosely by DFT, which in a few left the potential's cell as it was.", "A label such as Na1 counts that element's sites, in the structure's order.", "Our list of phases has no other structure of this formula, so none was compared.", "Without spin–orbit coupling, a narrow gap in r²SCAN+rVV10 of a compound of Sb, Te, Hg or Tl can be too wide as well as too narrow."], "caution": "Some of these results are doubtful; see the notes after them.", "values": {"formation_energy_eV_per_atom": -0.46, "energy_above_hull_meV_per_atom": 30, "cohesive_energy_eV_per_atom": 2.73, "band_gap_eV": 0.65, "gap_is_direct": false, "least_direct_gap_eV": 1.09, "density_g_per_cm3": 5.26, "volume_Å3_per_atom": 29.7, "magnetic_order": "none", "formation_energy_with_spin_orbit_eV_per_atom": -0.453, "band_gap_with_spin_orbit_eV": 0.6, "least_direct_gap_with_spin_orbit_eV": 1.0, "dimensions_of_bonding": 3, "is_polar": false, "nearest_neighbours_Å": {"As–Te": 2.93, "Sb–Te": 3.05, "Na–Te": 3.16}, "neighbours": {"Na1": "6 Te at 3.27 Å [NaTe₆ octahedron, angles 82 to 98°]", "Na2": "6 Te at 3.16 Å [NaTe₆ octahedron, angles 81 to 99°]", "Sb": "6 Te at 3.05 Å [SbTe₆ octahedron, angles 86 to 94°]", "As": "6 Te (2 at 2.93 and 4 at 2.94 Å)", "Te1": "1 As at 2.93 Å, 2 Sb at 3.05 Å and 3 Na (2 at 3.16 and 1 at 3.27 Å)", "Te2": "2 As at 2.94 Å, 1 Sb at 3.05 Å and 3 Na (1 at 3.16 and 2 at 3.27 Å)"}, "lowest_mixture_of_other_formulas": [{"formula": "NaSbTe2", "space_group": "R-3m", "share_of_atoms": 0.5, "formation_energy_eV_per_atom": -0.532, "structure_is_from": "the Materials Project"}, {"formula": "NaTe3", "space_group": "P-3c1", "share_of_atoms": 0.3, "formation_energy_eV_per_atom": -0.471, "structure_is_from": "the Materials Project"}, {"formula": "As", "share_of_atoms": 0.125}, {"formula": "Na2Te", "space_group": "Fm-3m", "share_of_atoms": 0.075, "formation_energy_eV_per_atom": -1.104, "structure_is_from": "the Materials Project"}], "energy_above_that_mixture_meV_per_atom": 30}, "structure": {"cell": {"a": 7.426, "b": 4.275, "c": 7.879, "beta": 108.19}, "sites": [["Na", "1a", 0, 0, 0], ["Na", "1e", 0.5, 0.5, 0], ["Sb", "1f", 0, 0.5, 0.5], ["As", "1g", 0.5, 0, 0.5], ["Te", "2m", 0.256, 0, 0.7291], ["Te", "2n", 0.2724, 0.5, 0.2791]], "relaxed_in": "r²SCAN+rVV10", "before_relaxation": {"source": "a calculated one from the Alexandria database", "space_group": "P2/m", "cell": {"a": 7.517, "b": 4.328, "c": 8.003, "beta": 108.17}, "sites": [["Na", "1a", 0, 0, 0], ["Na", "1e", 0.5, 0.5, 0], ["Sb", "1f", 0, 0.5, 0.5], ["As", "1g", 0.5, 0, 0.5], ["Te", "2m", 0.2557, 0, 0.7255], ["Te", "2n", 0.2743, 0.5, 0.2828]]}}, "notes_on_the_results": {"notes": ["With a gap as narrow as this crystal's, r²SCAN+rVV10 can put the wrong valley lowest, as it does in Ge.", "The formation energy is relative to bcc Na, rhombohedral Sb, grey As and trigonal Te.", "No moments survive from a start with parallel spins.", "The band gap is indirect, from a point near k = (0.5, 0.14, −0.02) to the zone-boundary point k = (0, 0, 0.5). The least direct gap lies at a point near k = (0.35, 0, 0.02). Here k is in the reciprocal axes of the conventional cell."], "on_the_method": {"known_error": "On compounds with a large volume per atom in our tests, it missed measured formation enthalpies by 0.06 eV per atom and volumes by 1.7% on average. Its competing phases and elements may have used any of our builds. Put on one zero, their energies agreed within 0.13 meV per atom in nine of ten, but about one magnetic run in fifty ended in another state."}}, "run_times": {"relaxation_and_ground_state": ["The learned potential PET-MAD, first guess at the structure, which DFT may not use (8 atoms): 15 s on 4 vCPUs (AMD EPYC).", "r²SCAN+rVV10 single point, 3 runs (8 atoms): from 7 s (54 k-points) to 21 s (168 k-points) on 4 vCPUs (Intel Xeon), summing to 42 s.", "r²SCAN+rVV10 relaxation (8 atoms, 80 k-points, 5 steps): 10 s on 16 vCPUs (AMD EPYC).", "r²SCAN+rVV10 single point with band energies, 4 runs (8 atoms, 100 k-points): from 8 s (bands at 98 k-points) to 14 s (bands at 44 k-points) on 16 vCPUs (Intel Xeon), summing to 39 s.", "r²SCAN+rVV10 single point with band energies (8 atoms, 100 k-points, bands at 10 k-points): 13 s on 4 vCPUs (Intel Xeon).", "r²SCAN+rVV10+SOC single point with band energies (8 atoms, 54 k-points, bands at 15 k-points): 9 s on 16 vCPUs (Intel Xeon).", "Together these used 20 vCPU-minutes."]}}